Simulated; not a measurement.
{"formula": "Tl2HfCl2F4", "space_group": "C2/m", "property": "orbital make-up of the electronic states", "method": {"name": "r²SCAN+rVV10, with Löwdin's projections of the states", "program": "our DFT code", "known_error": "In our tests on 61 crystals, our DFT code and VASP agreed within 0.05 eV on a centre and 1 point on a share nine times in ten, but another choice of orbitals often changes a share by 10 to 60% of itself, and typically moves a centre by 0.1 eV, or by 0.3 for an early metal's d and 0.7 for a metal's p."}, "notes": ["Our DFT code projects the states on free atoms' orbitals, made orthogonal by Löwdin's method, and our own script averages over energy, so counts and shares are approximate.", "A shell's centre is the mean energy of the middle 80% of its filled states, over all its element's atoms, and its marks are the means around their 10% and 90% points. Its count includes its share of the bonds, so a formally empty shell has one too.", "What a shell has below the lowest energy that is counted, as in the 2s bands of N, O and F, is left out, so its count can be short.", "Energies are from the valence-band top, and states are counted down to −12 eV, or −17 for Tl 6s. A shell may have gaps between its marks, so its centre is a mean and needn't be a level. Weight in a distant band can pull a mark far out, and the centre too.", "The shares of the highest filled and the lowest empty state are means over any states that are degenerate with them. Those within 0.3 eV can differ, since a flatter band nearby can outweigh that state.", "The rest of the states lies in shells that aren't named, such as most elements' outer s, or in no orbital, as between the atoms. Most metals' empty p shells aren't projected on, so their neighbours' counts and shares take in part of that weight.", "These states are calculated without spin–orbit coupling, which would split Hf 5d and Tl 6p.", "The remaining notes are on the crystal's structure and ground state.", "The gap of a halide in r²SCAN+rVV10 is typically 25 to 35% too narrow, by our tests.", "With spin–orbit coupling a gap in r²SCAN+rVV10 is usually too narrow, so it needn't be nearer the real one than the gap without."], "structure": {"cell": {"a": 11.737, "b": 6.212, "c": 5.15, "beta": 94.54}, "sites": [["Tl", "4i", 0.3585, 0, 0.3446], ["Hf", "2a", 0, 0, 0], ["Cl", "4i", 0.189, 0, 0.8101], ["F", "8j", 0.0558, 0.2311, 0.2443]], "relaxed_in": "r²SCAN+rVV10", "starting_structure": "a calculated one from the Alexandria database"}, "values": {"filled_shells": {"Tl 6s": {"electrons_per_atom": 1.9, "centre_eV": -2.26, "lower_mark_eV": -4.9, "upper_mark_eV": -0.3}, "Tl 6p": {"electrons_per_atom": 0.5, "centre_eV": -2.97, "lower_mark_eV": -4.8, "upper_mark_eV": -1.2}, "Hf 5d": {"electrons_per_atom": 1.6, "centre_eV": -3.87, "lower_mark_eV": -4.9, "upper_mark_eV": -2.4}, "Cl 3p": {"electrons_per_atom": 5.4, "centre_eV": -1.82, "lower_mark_eV": -3.5, "upper_mark_eV": -0.6}, "F 2p": {"electrons_per_atom": 5.6, "centre_eV": -3.3, "lower_mark_eV": -4.7, "upper_mark_eV": -2.2}}, "shares_within_0.3_eV_of_the_valence_band_top_percent": {"Cl 3p": 47, "Tl 6s": 44, "F 2p": 6, "Hf 5d": 1, "Tl 6p": 1, "the rest": 1}, "shares_within_0.3_eV_of_the_conduction_band_bottom_percent": {"Tl 6p": 62, "Hf 5d": 23, "F 2p": 4, "Cl 3p": 2, "Tl 6s": 1, "the rest": 9}, "shares_of_the_highest_filled_state_percent": {"Tl 6s": 48, "Cl 3p": 46, "F 2p": 5, "the rest": 1}, "shares_of_the_lowest_empty_state_percent": {"Tl 6p": 64, "Hf 5d": 21, "Tl 6s": 3, "Cl 3p": 2, "F 2p": 1, "the rest": 8}}, "ground_state": {"method": "r²SCAN+rVV10", "program": "our DFT code", "energy_above_hull_meV_per_atom": 104, "magnetic_order": "none"}, "run_times": {"this_property": ["Our DFT code, r²SCAN+rVV10 single point with density of states (9 atoms, 5×5×5 k-mesh, 1,100-point k-mesh for the density of states): 12 s on 16 vCPUs (AMD EPYC)."]}}